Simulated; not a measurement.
{"formula": "NiAs2", "space_group": "Pnnm", "property": "electron–phonon coupling and superconductivity", "method": {"name": "Harmonic phonons and their coupling to the electrons by linear response in r²SCAN, without spin–orbit coupling, and then the isotropic Eliashberg equations, with an assumed μ* of 0.13, the conventional value (arXiv:cond-mat/9604124), which we take at the phonons' root mean square energy", "program": "dft", "known_error": "In our tests on 39 superconductors it gave 0.3 to 5.5 times the measured transition temperature, and typically 1.3 times, on 20 its λ was typically 1.5 times the value inferred from experiment, and a few metals that hardly superconduct, or don't, got transitions of up to 12 K."}, "notes": ["The mesh of phonons stands for a supercell 12 Å wide. The electrons' smearing of 0.4 eV, with which the phonons were calculated, can hide a weak charge-density wave. For the sums over the Fermi surface, the phonons and their coupling were interpolated onto a much denser mesh.", "A transition temperature of zero means that none was found down to 0.1 K."], "caution": "Some of these results are doubtful; see the notes after them.", "structure": {"cell": {"a": 4.756, "b": 5.771, "c": 3.554}, "sites": [["Ni", "2a", 0, 0, 0], ["As", "4g", 0.2045, 0.3703, 0]], "relaxed_in": "r²SCAN", "starting_structure": "a measured one from the Crystallography Open Database"}, "values": {"electron_phonon_coupling_lambda": 0.23, "lambda_by_the_element_that_moves": {"Ni": 0.07, "As": 0.17}, "three_lowest_branches_share_of_lambda_percent": 31, "most_strongly_coupled_share_of_the_zone_that_gives_half_of_lambda_percent": 39, "superconducting_temperature_K": 0.0, "superconducting_temperature_at_other_mu_star_K": {"0.10": 0, "0.16": 0}, "superconducting_temperature_anisotropic_K": 0.0, "sommerfeld_coefficient_with_phonon_enhancement_mJ_per_K2_per_mol_of_formula_units": 3.7, "states_of_both_spins_at_fermi_level_per_eV_per_atom": 0.43, "plasma_energy_eV": 4.1, "root_mean_square_fermi_speed_1e6_m_per_s": 0.5, "coupling_weighted_logarithmic_mean_phonon_energy_meV": 19, "coupling_weighted_root_mean_square_phonon_energy_meV": 23, "lambda_times_mean_square_phonon_energy_meV2": 120, "phonon_energy_below_which_half_of_lambda_lies_meV": 20, "highest_phonon_energy_meV": 36}, "ground_state": {"method": "r²SCAN", "program": "dft", "energy_above_hull_meV_per_atom": 0, "magnetic_order": "none"}, "notes_on_the_results": {"notes": ["The density of states is averaged over much less than 0.1 eV, and a mean over that range differs from it.", "With an eighth of the points on the mesh for the Fermi surface, λ comes out within 1%. The full mesh's density of states is within 3% of the converged one. The phonons' own mesh wasn't refined. At q = (0, 0, 0.5), q = (0, 0.5, 0), q = (0.5, 0, 0), q = (0.5, 0, 0.5), q = (0.5, 0.5, 0) and q = (0.5, 0.5, 0.5) in the reciprocal axes of the cell that is given, where a distortion would double the primitive cell, the phonons are merely interpolated, so an instability there could be missed."]}, "run_times": {"this_property": ["r²SCAN single point, 2 runs (6 atoms): 5 s (90 k-points) and 9 s (924 k-points) on 4 vCPUs (Intel Xeon 6975P-C).", "r²SCAN relaxation, 2 runs (6 atoms): 17 s (400 k-points, 5 steps) and 25 s (924 k-points, 7 steps) on 4 vCPUs (Intel Xeon 6975P-C).", "r²SCAN DFPT electron–phonon coupling with its ground state, Boltzmann resistivity and Eliashberg equations (6 atoms, 486 k-points, 18-point q-mesh, 9,216-point fine k- and q-mesh): 30 min on 60 vCPUs (AMD EPYC).", "Together these used 30 vCPU-hours."]}}